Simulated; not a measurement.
{"formula": "Pb5ZrTi4O15", "space_group": "Cmm2", "property": "Seebeck coefficient against doping and temperature", "of": {"carriers": "holes"}, "method": {"name": "Boltzmann equation at a constant relaxation time, on r²SCAN's bands with spin–orbit coupling", "program": "The DFT code and BoltzTraP2 26.3.1", "known_error": "In our only tests with gaps over 1 eV in r²SCAN, on three oxides and TiCoSb, whose gaps reach 2.2 eV, it fell short of all 14 measured coefficients, typically by a third. Our checks add no k-points between the lines that a note describes, so a value can occasionally be off by several times what they show, above all where many bands cross near an edge, as in a supercell."}, "notes": ["Each mass is that of one parabolic band with as many holes and the same conductivity or Seebeck coefficient.", "The values without an axis are for grains of all orientations side by side.", "While one sign of carrier conducts, the coefficient depends on how the relaxation time changes with energy, and not on its length. The second set of values has scattering in proportion to the density of states, which in doped crystals missed measurements by more, nearly always falling short, and sometimes had the wrong sign.", "The highest power factor is sought among the dopings of 10¹⁷ to 10²¹ per cm³ that give the coefficient the carriers' own sign, and leave the Fermi level within 0.5 eV of the gap.", "Doping only moves the Fermi level in the static crystal's bands, which is crude at 10²¹ per cm³. Phonon drag and polarons are left out, and whether the crystal can be so doped or so heated isn't calculated.", "The remaining notes are on the crystal's structure and ground state.", "The gap in r²SCAN is typically 20 to 30% too narrow, by our tests."], "structure": {"cell": {"a": 5.526, "b": 27.645, "c": 4.381}, "sites": [["Pb", "2a", 0, 0, 0], ["Pb", "4e", 0, 0.2004, -0.0056], ["Pb", "4e", 0, 0.3974, 0.9962], ["Zr", "2b", 0, 0.5, 0.4433], ["Ti", "4e", 0, 0.1025, 0.4478], ["Ti", "4e", 0, 0.2991, 0.4461], ["O", "2b", 0, 0.5, 0.8924], ["O", "4c", 0.25, 0.25, 0.3507], ["O", "4e", 0, 0.103, 0.8459], ["O", "4e", 0, 0.2997, 0.8443], ["O", "8f", 0.2403, 0.0529, 0.3517], ["O", "8f", 0.2484, 0.3485, 0.3477]], "relaxed_in": "r²SCAN", "starting_structure": "a calculated one from the Materials Project"}, "values": {"net_doping_per_cm3": [1e+18, 1e+19, 1e+20, 1e+21], "seebeck_coefficient_microvolt_per_K": {"300 K": [490, 293, 116, 26], "600 K": [579, 382, 194, 58], "900 K": [635, 437, 245, 90]}, "seebeck_coefficient_with_scattering_by_density_of_states_microvolt_per_K": {"300 K": [447, 252, 81, 6], "600 K": [529, 332, 146, 20], "900 K": [579, 381, 190, 36]}, "seebeck_coefficient_by_axis_microvolt_per_K": {"a": {"300 K": [496, 300, 124, 31], "600 K": [585, 387, 198, 63], "900 K": [639, 441, 248, 94]}, "b": {"300 K": [481, 284, null, null], "600 K": [null, null, null, null], "900 K": [null, null, null, null]}, "c": {"300 K": [null, null, null, 32], "600 K": [null, null, null, 65], "900 K": [null, null, 249, 97]}}, "conductivity_over_relaxation_time_1e18_per_ohm_m_s": {"300 K": [0.045, 0.45, 4.2, 33], "600 K": [0.041, 0.41, 4.0, 32], "900 K": [0.038, 0.38, 3.7, 30]}, "conductivity_over_relaxation_time_by_axis_1e18_per_ohm_m_s": {"a": {"300 K": [0.057, 0.57, 5.7, 46], "600 K": [0.055, 0.55, 5.4, 45], "900 K": [0.052, 0.52, 5.1, 43]}, "b": {"300 K": [0.052, 0.52, null, null], "600 K": [null, null, null, null], "900 K": [null, null, null, null]}, "c": {"300 K": [null, null, null, 20], "600 K": [null, null, null, 19], "900 K": [null, null, 2.2, 18]}}, "fermi_level_below_the_valence_band_top_eV": {"300 K": [-0.08, -0.02, 0.07, 0.32], "600 K": [-0.22, -0.1, 0.04, 0.31], "900 K": [-0.39, -0.21, -0.01, 0.29]}, "conductivity_mass_in_electron_masses": {"300 K": [0.63, 0.63, 0.67, 0.86], "600 K": [0.68, 0.69, 0.71, 0.89], "900 K": [0.74, 0.75, 0.76, 0.95]}, "seebeck_mass_in_electron_masses": {"300 K": [0.97, 0.97, 0.94, 0.87], "600 K": [0.97, 0.97, 0.99, 0.99], "900 K": [1.0, 1.0, 1.0, 1.1]}, "highest_power_factor_over_relaxation_time_1e10_W_per_m_K2_s": {"300 K": 5.9, "600 K": 16, "900 K": 28}, "doping_at_that_power_factor_per_cm3": {"300 K": 6e+19, "600 K": 2e+20, "900 K": 4e+20}, "seebeck_coefficient_at_that_power_factor_microvolt_per_K": {"300 K": 147, "600 K": 134, "900 K": 146}, "gap_of_these_bands_eV": 2.27}, "ground_state": {"method": "r²SCAN", "program": "dft", "energy_above_hull_meV_per_atom": 10, "magnetic_order": "none"}, "notes_on_the_results": {"notes": ["The bands have a gap of 2.27 eV, against a gap of 2.30 eV without spin–orbit coupling.", "The sums count the calculated bands' states within 1.2 eV of the band edges, with BoltzTraP2's limit on the Fermi function's argument (fd._FD_XMAX) set to 60. For the second set, our script finds the mean squared velocity at each energy in bins of 0.005 meV, on up to eight randomly shifted k-meshes.", "BoltzTraP2 interpolated the bands from 1,058 k-points that symmetry leaves distinct, and misses further points near the edges by about 1 meV. The crystal's lattice planes lie up to 13.8 Å apart, so each k-point near a band edge was put on a line of 16 across the zone, at right angles to those planes. As a check, the sums were repeated with lines of half as many, and with a Fourier series that is smoother from one line to the next, each time with other random shifts. That changes the given tables of Seebeck coefficients and conductivities by 5% or less, with a coefficient's size taken as at least 86 μV/K and at most 500. Any that it changes by over 5%, or doesn't give, is null, as is an axis's coefficient wherever its conductivity is. So is any mass or power factor that rests on one, or itself changes by over 10%, or whose best doping isn't settled."]}, "run_times": {"this_property": ["r²SCAN+SOC single point with band energies, 4 runs (25 atoms, 30 k-points): from 46 s (bands at 26 k-points) to 2.5 min (bands at 148 k-points) on 16 vCPUs (AMD EPYC), summing to 5.8 min.", "r²SCAN+SOC single point with band energies, 5 runs (25 atoms, 30 k-points): from 4.6 min to 9.3 min (both of those: bands at 158 k-points) on 16 vCPUs (Intel Xeon), summing to 30 min.", "BoltzTraP2, band interpolation and Boltzmann transport, 3 runs (25 atoms, 34 bands): from 43 s to 46 s (both of those: 1,058 irreducible k-points) on 4 vCPUs (AMD EPYC), summing to 2.2 min.", "Together these used 9.6 vCPU-hours."]}}